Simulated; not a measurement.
{"formula": "Ge4Te3Se", "space_group": "R3m", "property": "point defect", "of": {"defect": "F on Te's site"}, "method": {"name": "r²SCAN+rVV10 supercell at one k-point, searched from several starting structures in PBEsol, corrected for its size, and set against HSE06's band edges", "program": "VASP 6.6.1, with our DFT code for the band edges and the permittivity, and pydefect 0.10.1 for the correction", "known_error": "Twenty donors' levels were 0.15 eV from measured ones on average, but the seven deeper than 0.1 eV were 0.4 off and the worst 1.4; formation energies were 0.5 eV off for Schottky and Frenkel pairs, nearly all in halides, and a like calculation of neutral oxygen vacancies was 0.8 eV off."}, "notes": ["F₂ is taken as no richer than at 1000 K and 1 bar, and all else is at 0 K.", "Only the nearest neighbours are listed, so longer bonds may be left out.", "The remaining notes are on the crystal's structure and ground state.", "The ground state's two gaps alone don't show whether spin–orbit coupling has inverted the bands."], "caution": "Some of these results are doubtful; see the notes after them.", "structure": {"cell": {"a": 8.236, "c": 10.785}, "sites": [["Ge", "3a", 0, 0, 0], ["Ge", "9b", 0.1575, 0.8425, 0.3335], ["Te", "9b", 0.1664, 0.8336, 0.802], ["Se", "3a", 0, 0, 0.4559]], "relaxed_in": "r²SCAN+rVV10", "starting_structure": "an ordered model of a disordered alloy, made by putting other elements into a structure from the Materials Project or the Crystallography Open Database and relaxing it with the learned potential PET-OMat"}, "values": {"host_band_gap_eV": 0.48, "stable_charges": [0, -1], "transition_levels": [{"charges": "0/-1", "above_valence_band_eV": 0.0, "below_conduction_band_eV": 0.48, "kind": "shallow acceptor"}], "formation_energy_with_fermi_level_at_valence_band_top_eV": {"+1": 0.94, "0": 0.79, "-1": 0.79}, "formation_energy_with_fermi_level_in_mid_gap_eV": 0.55, "growth_for_these_energies": {"favours_the_defect": "most", "chemical_potentials_from_elements_at_0_K_eV": {"F": -3.33, "Te": -0.14}, "in_equilibrium_with": ["the phases into which the crystal would decompose, in its place", "elemental Ge", "solid GeSe from Alexandria", "solid Ge₃F₈ from the Materials Project"]}}, "ground_state": {"method": "r²SCAN+rVV10", "program": "our DFT code", "energy_above_hull_meV_per_atom": 47, "magnetic_order": "none"}, "notes_on_the_results": {"notes": ["Charges from +1 to −1 were calculated, in a supercell of 48 atoms whose images lie 10.2 Å apart. There, at one mean-value k-point, away from Γ, VASP relaxed ten defect structures with PBEsol, and then, with r²SCAN+rVV10, the best at each charge that the defect held. A relaxation stops, often at its first step in the second functional, once it is predicted to gain under 4 meV more in the first or 8 meV in the second, and that gain is counted. One that runs out of steps may have up to 50 meV left. The size correction (after Kumagai and Oba) uses a static permittivity of 38 to 106 by axis, from our DFT code's perturbation theory with r²SCAN. That functional gives this crystal a direct gap of only 0.35 eV, so the permittivity is a rough one, from a coarse k-mesh that avoids the points of high symmetry.", "Aligned by the mean electrostatic potential, HSE06's valence-band top lies 0.07 eV below r²SCAN+rVV10's, and its conduction-band bottom 0.09 eV above r²SCAN+rVV10's, whose gap is 0.33 eV with the supercell's settings. These values leave out spin–orbit coupling, which narrows the ground state's gap by 0.06 eV. Unless it is said below, a deep level stays put while those edges move, so its depth changes by that edge's shift.", "The level (0/−1) is shallow: no deeper state of its hole was found by a search that began in PBEsol, and a hydrogen-like model with a calculated band mass of 0.18 free-electron masses binds it by under 0.01 eV. No positive state was found to be stable in the gap (though the crossing (+1/−1) lies only 0.08 eV inside the valence band).", "At a charge of −1, it has 4 Ge at 1.86 to 3.04 Å, where Te had 6 Ge at 2.79 to 3.19 Å, and lies 1.2 Å off the site, and one Ge atom has moved 2.3 Å towards the defect's site.", "At a charge of +1 it or the atoms near it can rearrange, but the best such structure that was found misses being stable by 0.15 eV where it comes nearest: it has 2 Ge at 1.83 to 3.10 Å, where Te had 6 Ge at 2.79 to 3.19 Å, and lies 0.9 Å off the site.", "These energies put the crystal 47 meV per atom above its competing phases of other formulas, so it is taken as level with them, which narrows the chemical potentials' range or fixes them.", "The remaining notes are on the crystal's structure and ground state.", "In r²SCAN+rVV10, a gap as narrow as this crystal's is often half the real one, or less."]}, "run_times": {"this_property": ["Our DFT code, r²SCAN single point, 2 runs (8 atoms): 6 s (54 k-points) and 7 s (196 k-points) on 4 vCPUs (AMD EPYC).", "Our DFT code, r²SCAN single point with band energies, 4 runs (8 atoms, 108 k-points): from 9 s (bands at 28 k-points) to 20 s (bands at 101 k-points) on 4 vCPUs (AMD EPYC), summing to 49 s.", "Our DFT code, HSE06 single point with band energies (8 atoms, 80 k-points, bands at 3 k-points): 69 s on 16 vCPUs (AMD EPYC).", "Our DFT code, r²SCAN DFPT permittivity and Born charges with their ground state (8 atoms, 50 k-points): 2.4 min on 4 vCPUs (AMD EPYC).", "Our DFT code, r²SCAN DFPT Γ-point phonons with their ground state (8 atoms, 50 k-points): 22 s on 16 vCPUs (AMD EPYC).", "pydefect, finite-size charge corrections, 9 runs: 2 s each on 4 vCPUs, summing to 18 s.", "Its runs, timed or not, include those on the perfect crystal, and any on an element, but not those behind its hull of competing phases."]}}